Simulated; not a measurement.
{"formula": "C13H10Br2N2", "space_group": "C2/c", "property": "orbital make-up of the electronic states", "method": {"name": "r²SCAN+rVV10, with Löwdin's projections of the states", "program": "our DFT code", "known_error": "In our tests on 61 crystals, our DFT code and VASP agreed within 0.05 eV on a centre and 1 point on a share nine times in ten, but another choice of orbitals often changes a share by 10 to 60% of itself, and typically moves a centre by 0.1 eV, or by 0.3 for an early metal's d and 0.7 for a metal's p."}, "notes": ["Our DFT code projects the states on free atoms' orbitals, made orthogonal by Löwdin's method, and our own script averages over energy, so counts and shares are approximate.", "A shell's centre is the mean energy of the middle 80% of its filled states, over all its element's atoms, and its marks are the means around their 10% and 90% points. Its count includes its share of the bonds, so a formally empty shell has one too.", "What a shell has below the lowest energy that is counted, as in the 2s bands of N, O and F, is left out, so its count can be short.", "Energies are from the valence-band top, and states are counted down to −12 eV. A shell may have gaps between its marks, so its centre is a mean and needn't be a level. Weight in a distant band can pull a mark far out, and the centre too.", "The shares of the highest filled and the lowest empty state are means over any states that are degenerate with them. Those within 0.3 eV can differ, since a flatter band nearby can outweigh that state.", "The rest of the states lies in shells that aren't named, such as most elements' outer s, or in no orbital, as between the atoms.", "These states are calculated without spin–orbit coupling, which would split Br 4p.", "The remaining notes are on the crystal's structure and ground state.", "In a crystal of molecules, the gap in r²SCAN+rVV10 was typically 35 to 45% narrower than by G₀W₀ in our tests."], "structure": {"cell": {"a": 12.76, "b": 10.516, "c": 9.149, "beta": 104.9}, "sites": [["C", "4e", 0, 0.0516, 0.25], ["C", "8f", 0.0283, 0.268, 0.5422], ["C", "8f", 0.0624, 0.1728, 0.7866], ["C", "8f", 0.0805, 0.2576, 0.9292], ["C", "8f", 0.0932, 0.0342, 0.8352], ["C", "8f", 0.106, 0.2224, 0.659], ["C", "8f", 0.2185, 0.2216, 0.6709], ["H", "8f", 0.0265, 0.1143, 0.1718], ["H", "8f", 0.0417, 0.3097, 0.4404], ["H", "8f", 0.1042, 0.0253, 0.9573], ["H", "8f", 0.143, 0.2219, 0.0249], ["H", "8f", 0.1712, 0.0086, 0.8147], ["N", "8f", 0.1882, 0.2826, 0.3096], ["Br", "8f", 0.1332, 0.4329, 0.9052]], "relaxed_in": "r²SCAN+rVV10", "starting_structure": "a measured one from the Crystallography Open Database"}, "values": {"filled_shells": {"C 2p": {"electrons_per_atom": 2.7, "centre_eV": -4.24, "lower_mark_eV": -9.0, "upper_mark_eV": -1.2}, "H 1s": {"electrons_per_atom": 0.7, "centre_eV": -4.86, "lower_mark_eV": -9.7, "upper_mark_eV": -1.4}, "N 2p": {"electrons_per_atom": 3.5, "centre_eV": -2.67, "lower_mark_eV": -3.8, "upper_mark_eV": -1.1}, "Br 4p": {"electrons_per_atom": 5.1, "centre_eV": -1.03, "lower_mark_eV": -4.2, "upper_mark_eV": -0.1}}, "shares_within_0.3_eV_of_the_valence_band_top_percent": {"Br 4p": 61, "C 2p": 29, "N 2p": 7, "H 1s": 2, "the rest": 1}, "shares_within_0.3_eV_of_the_conduction_band_bottom_percent": {"C 2p": 62, "N 2p": 15, "Br 4p": 15, "H 1s": 1, "the rest": 7}, "shares_of_the_highest_filled_state_percent": {"Br 4p": 89, "C 2p": 7, "H 1s": 2, "N 2p": 1, "the rest": 1}, "shares_of_the_lowest_empty_state_percent": {"C 2p": 60, "Br 4p": 17, "N 2p": 13, "H 1s": 1, "the rest": 8}}, "ground_state": {"method": "r²SCAN+rVV10", "program": "our DFT code", "energy_above_hull_meV_per_atom": 376, "magnetic_order": "none"}, "notes_on_the_results": {"notes": ["The remaining notes are on the crystal's structure and ground state.", "Its volume ends 6% smaller than in the measured structure from which it began. The calculation leaves out thermal and zero-point expansion."]}, "run_times": {"this_property": ["Our DFT code, r²SCAN+rVV10 single point with density of states (54 atoms, 3×3×3 k-mesh, 7×7×7 k-mesh for the density of states): 94 s on 16 vCPUs (AMD EPYC)."]}}